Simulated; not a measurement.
{"material": "amorphous Nd₂Zr₂O₇ on 4H-SiC", "family": "amorphous insulators on GaN and silicon carbide", "design": {"channel": "4H-SiC", "host": "Nd", "guest": "Zr", "share": 0.5, "nitrogen": 0}, "what": "one cell of amorphous Nd₂Zr₂O₇", "formula": "Nd18Zr18O63", "method": "Quenched from the melt with the learned potential PET-MAD, which also gave the vibrations, and relaxed with its cell in r²SCAN (our DFT code). The gap with vibrations is from one snapshot, so its difference from the gap at rest is noisy. A gap is at Γ. It passes over one filled level for every 20 anions, and up to as many empty ones that are spread over fewer than ten atoms. The optical permittivity is from r²SCAN in VASP.", "check_against_measurements": {"summary": "Barriers for holes were compared with 18 photoemission values from three groups, mostly of simple oxides on GaN. A change of insulator within one group's values was 0.63 eV off, against 1.03 eV for predicting no change, but among the metal oxides alone it was hardly better than predicting no change. Barriers for electrons failed the same check (1.6 eV off, no better than no change), and oxynitrides, the interface's own dipole and the other properties are unchecked.", "properties": {"barrier for holes": {"bar": "missed, with an error in a change of 0.63 eV, where 0.5 was allowed and predicting no change gives 1.03", "least_change_taken_as_resolved": "0.65 eV"}}, "failed": {"barrier for electrons": "an error in a change of 1.63 eV, against a bar of 0.50 and 1.60 for predicting no change"}}, "known_limit": "Against 12 measured cases on GaN and SiC, ten of this method's conduction edges were within about 0.8 eV, as often high as low. MgO's was about 3 eV too low, and that of an oxide of Al and Ti 1.5 eV too high. So a change in the barrier for electrons between insulators was no better than predicting none. Where our DFT code holds a lanthanide's 4f shell in the core, it uses pslibrary's PAW files with an added f projector. That projector was set by agreement with VASP, so a repeat in VASP isn't wholly independent.", "caveats": ["The learned potential treated Nd as La. DFT has Nd with its 4f shell in the core, so the edges leave out any 4f levels.", "By our own rule, a cell is partly crystallised if its cations' strongest Bragg peak is over half a perfect crystal's. Glassy ones have 0.15 to 0.4 of it, and some lie between.", "The hybrid's gaps of these glasses can miss those of real films by about 2 eV either way. Silica's is 9.9 eV against a measured 8.9 (Afanas'ev and Stesmans, 2000), and MgO's barriers on GaN are 2.3 eV for holes and 0.1 for electrons, against a measured 1.2 and 2.8 (Supardan and colleagues, 2019)."], "quench_ps": 13.8, "partly_crystallised": false, "density_g_cm3": 5.64, "optical_permittivity_zz": 4.048, "gap_ev": {"r2scan": 4.306, "hse06": 5.297, "dielectric_dependent_pbe0": 6.015, "dielectric_dependent_pbe0_with_vibrations": 5.624}, "cations": {"Nd": {"anions_around": 6.778, "median_bond_angstrom": 2.434}, "Zr": {"anions_around": 5.722, "median_bond_angstrom": 2.071}}, "largest_force_left_ev_angstrom": 0.031, "structure_from_learned_potential": {"lattice_angstrom": [[11.643, 0.0, 0.0], [0.0, 11.643, 0.0], [0.0, 0.0, 11.643]], "sites_fractional": [["O", 0.0107, 0.4529, 0.8792], ["Zr", 0.2004, 0.79, 0.9522], ["O", 0.7972, 0.4735, 0.0057], ["O", 0.045, 0.0584, 0.1224], ["Zr", 0.4616, 0.7279, 0.7182], ["Zr", 0.4558, 0.8998, 0.4513], ["O", 0.5847, 0.3056, 0.5276], ["Zr", 0.2444, 0.2504, 0.7356], ["O", 0.6026, 0.048, 0.8227], ["O", 0.1348, 0.9527, 0.9528], ["Nd", 0.4837, 0.0824, 0.9674], ["O", 0.7764, 0.7072, 0.9881], ["O", 0.6811, 0.8163, 0.6415], ["O", 0.3059, 0.4247, 0.1035], ["O", 0.5746, 0.5485, 0.0357], ["Nd", 0.4815, 0.7373, 0.0268], ["Nd", 0.5799, 0.6365, 0.3654], ["Nd", 0.6591, 0.9223, 0.2228], ["O", 0.9927, 0.14, 0.4938], ["Nd", 0.4698, 0.4503, 0.6132], ["O", 0.4674, 0.0018, 0.292], ["O", 0.581, 0.0386, 0.515], ["Zr", 0.0087, 0.5387, 0.2776], ["Nd", 0.263, 0.9764, 0.2277], ["O", 0.5751, 0.9183, 0.042], ["O", 0.8201, 0.2887, 0.6258], ["O", 0.2152, 0.1513, 0.5892], ["O", 0.8717, 0.2662, 0.857], ["O", 0.8151, 0.9639, 0.3812], ["Zr", 0.1603, 0.4445, 0.0142], ["Zr", 0.6621, 0.3124, 0.1688], ["O", 0.3003, 0.11, 0.0712], ["Nd", 0.9653, 0.108, 0.7023], ["O", 0.0782, 0.2817, 0.0385], ["O", 0.5775, 0.7397, 0.8515], ["O", 0.3021, 0.8226, 0.09], ["O", 0.0614, 0.9401, 0.6186], ["O", 0.0997, 0.7404, 0.8001], ["O", 0.8903, 0.9743, 0.9014], ["Zr", 0.9113, 0.3405, 0.0105], ["Zr", 0.9276, 0.8074, 0.3359], ["Nd", 0.2227, 0.5634, 0.7519], ["Nd", 0.1338, 0.3121, 0.4687], ["O", 0.3531, 0.6303, 0.6128], ["O", 0.6223, 0.8332, 0.4092], ["O", 0.8672, 0.8984, 0.1814], ["Zr", 0.1416, 0.0296, 0.4843], ["O", 0.8796, 0.7718, 0.5083], ["Nd", 0.2504, 0.6581, 0.4359], ["Zr", 0.7238, 0.9405, 0.527], ["O", 0.8315, 0.2539, 0.1317], ["O", 0.1868, 0.6055, 0.9614], ["O", 0.5785, 0.2486, 0.0291], ["O", 0.4114, 0.7553, 0.3683], ["O", 0.4283, 0.5406, 0.8113], ["O", 0.6985, 0.4677, 0.2426], ["O", 0.2789, 0.389, 0.631], ["Zr", 0.3481, 0.4123, 0.2776], ["Nd", 0.6445, 0.1936, 0.6978], ["O", 0.7877, 0.0309, 0.6611], ["O", 0.8648, 0.651, 0.2451], ["O", 0.5862, 0.3696, 0.7781], ["Nd", 0.9475, 0.6411, 0.9127], ["O", 0.8751, 0.7469, 0.7412], ["O", 0.0495, 0.9269, 0.3509], ["O", 0.5955, 0.6115, 0.6528], ["O", 0.2827, 0.9416, 0.4304], ["Nd", 0.7197, 0.8899, 0.8354], ["Zr", 0.9186, 0.3828, 0.7367], ["O", 0.4379, 0.8586, 0.6152], ["O", 0.1501, 0.1297, 0.337], ["O", 0.7379, 0.5629, 0.4747], ["O", 0.0601, 0.3223, 0.6672], ["O", 0.1298, 0.1551, 0.8277], ["Zr", 0.7649, 0.6652, 0.6114], ["O", 0.0376, 0.7677, 0.0382], ["Nd", 0.4987, 0.1876, 0.3884], ["O", 0.4167, 0.5209, 0.3915], ["Zr", 0.02, 0.7769, 0.6503], ["O", 0.4962, 0.3286, 0.2383], ["O", 0.6895, 0.2152, 0.31], ["O", 0.9594, 0.4092, 0.3776], ["O", 0.827, 0.5323, 0.7198], ["O", 0.1083, 0.6467, 0.5864], ["Zr", 0.9685, 0.9234, 0.0391], ["Nd", 0.9437, 0.1059, 0.2946], ["Zr", 0.7354, 0.6016, 0.1218], ["Nd", 0.7686, 0.3678, 0.4449], ["O", 0.6228, 0.7229, 0.1901], ["Nd", 0.6545, 0.5428, 0.8489], ["O", 0.2404, 0.382, 0.8712], ["O", 0.3919, 0.2105, 0.8149], ["O", 0.3417, 0.7637, 0.8492], ["O", 0.32, 0.2897, 0.3859], ["O", 0.0123, 0.4864, 0.113], ["Nd", 0.44, 0.3821, 0.9376], ["O", 0.0642, 0.6928, 0.3397], ["Zr", 0.1507, 0.1259, 0.9959], ["O", 0.1818, 0.4864, 0.3239]]}, "structure_after_r2scan": {"lattice_angstrom": [[11.505, 0.178, -0.266], [0.178, 11.633, -0.076], [-0.266, -0.076, 11.549]], "sites_fractional": [["O", 0.9936, 0.454, 0.893], ["Zr", 0.2, 0.7885, 0.9547], ["O", 0.7643, 0.4286, 0.0388], ["O", 0.0556, 0.0587, 0.1263], ["Zr", 0.458, 0.7297, 0.7158], ["Zr", 0.46, 0.9026, 0.4559], ["O", 0.5876, 0.3059, 0.5264], ["Zr", 0.2372, 0.258, 0.7383], ["O", 0.5964, 0.0569, 0.8131], ["O", 0.13, 0.9501, 0.9483], ["Nd", 0.4874, 0.0901, 0.9645], ["O", 0.7786, 0.6621, 0.9812], ["O", 0.6745, 0.8205, 0.6391], ["O", 0.307, 0.4237, 0.1046], ["O", 0.5632, 0.5504, 0.0315], ["Nd", 0.4868, 0.7448, 0.0189], ["Nd", 0.5768, 0.6368, 0.3616], ["Nd", 0.6566, 0.9127, 0.2236], ["O", 0.9852, 0.1482, 0.4862], ["Nd", 0.4693, 0.4486, 0.6127], ["O", 0.4757, 0.002, 0.2866], ["O", 0.5854, 0.0391, 0.5154], ["Zr", 0.0078, 0.5347, 0.2847], ["Nd", 0.2727, 0.9807, 0.2237], ["O", 0.5816, 0.9206, 0.0331], ["O", 0.8217, 0.2858, 0.6268], ["O", 0.2055, 0.1548, 0.5935], ["O", 0.8746, 0.2612, 0.856], ["O", 0.8092, 0.9681, 0.3748], ["Zr", 0.155, 0.4462, 0.0154], ["Zr", 0.674, 0.3162, 0.163], ["O", 0.3074, 0.1009, 0.068], ["Nd", 0.9702, 0.1205, 0.6822], ["O", 0.0858, 0.28, 0.0379], ["O", 0.5826, 0.7414, 0.8485], ["O", 0.3096, 0.8234, 0.0927], ["O", 0.0625, 0.9458, 0.6118], ["O", 0.1024, 0.743, 0.7972], ["O", 0.8746, 0.9632, 0.9145], ["Zr", 0.911, 0.3283, 0.0163], ["Zr", 0.9288, 0.8087, 0.3344], ["Nd", 0.2278, 0.569, 0.7514], ["Nd", 0.1395, 0.3107, 0.4644], ["O", 0.3518, 0.6301, 0.6112], ["O", 0.6248, 0.8289, 0.4085], ["O", 0.8644, 0.8958, 0.1802], ["Zr", 0.142, 0.0334, 0.4774], ["O", 0.8747, 0.7813, 0.507], ["Nd", 0.2533, 0.6503, 0.4346], ["Zr", 0.7337, 0.938, 0.5261], ["O", 0.843, 0.2303, 0.1333], ["O", 0.1791, 0.6059, 0.96], ["O", 0.5749, 0.2499, 0.0311], ["O", 0.4051, 0.7579, 0.3746], ["O", 0.4304, 0.5404, 0.8081], ["O", 0.6922, 0.4701, 0.2553], ["O", 0.279, 0.3901, 0.6283], ["Zr", 0.3546, 0.4044, 0.2802], ["Nd", 0.6521, 0.1965, 0.6926], ["O", 0.7944, 0.0296, 0.6642], ["O", 0.8612, 0.6502, 0.2499], ["O", 0.5845, 0.3657, 0.7784], ["Nd", 0.9533, 0.6496, 0.901], ["O", 0.8777, 0.7505, 0.7362], ["O", 0.0514, 0.9275, 0.3495], ["O", 0.5925, 0.6105, 0.6528], ["O", 0.294, 0.9657, 0.4254], ["Nd", 0.7093, 0.8999, 0.829], ["Zr", 0.9157, 0.3841, 0.742], ["O", 0.4303, 0.8643, 0.6181], ["O", 0.1415, 0.1407, 0.3385], ["O", 0.7356, 0.5662, 0.4765], ["O", 0.0586, 0.3344, 0.667], ["O", 0.1251, 0.1578, 0.8239], ["Zr", 0.759, 0.6674, 0.6155], ["O", 0.0399, 0.7677, 0.0399], ["Nd", 0.5186, 0.1858, 0.3795], ["O", 0.4223, 0.5184, 0.3955], ["Zr", 0.0209, 0.7839, 0.6445], ["O", 0.5062, 0.3288, 0.2371], ["O", 0.711, 0.2221, 0.3132], ["O", 0.9595, 0.4083, 0.3845], ["O", 0.8214, 0.5353, 0.7296], ["O", 0.1112, 0.6523, 0.5829], ["Zr", 0.9702, 0.9251, 0.0468], ["Nd", 0.9332, 0.1079, 0.2905], ["Zr", 0.7327, 0.5899, 0.1272], ["Nd", 0.7695, 0.3705, 0.4461], ["O", 0.62, 0.7194, 0.1867], ["Nd", 0.6497, 0.5415, 0.8502], ["O", 0.2332, 0.3946, 0.8677], ["O", 0.3817, 0.2164, 0.8324], ["O", 0.3412, 0.759, 0.85], ["O", 0.3338, 0.2787, 0.3848], ["O", 0.0058, 0.4794, 0.1195], ["Nd", 0.4369, 0.3893, 0.9403], ["O", 0.067, 0.6916, 0.3398], ["Zr", 0.1521, 0.1208, 0.9924], ["O", 0.1837, 0.4792, 0.3309]]}, "run_times": ["r²SCAN and HSE06 on the channel's crystal in our DFT code (8 atoms): 8 s on 16 vCPUs (Intel Xeon).", "melt, quench and vibrations of the glass with PET-MAD, 6 runs (99 atoms): 1,212 to 2,314 s each on 4 vCPUs (AMD EPYC, Intel Xeon).", "r²SCAN relaxation of the glass in our DFT code, 6 runs (99 atoms): 131 to 801 s each on 16 vCPUs (AMD EPYC, Intel Xeon).", "levels of the glass in our DFT code, once with HSE06 and twice with dielectric-dependent PBE0, 6 runs (99 atoms): 216 to 398 s each on 16 vCPUs (AMD EPYC).", "melt and quench of the insulator on the channel with PET-MAD, 10 runs (268 atoms): 650 to 2,106 s each on 16 vCPUs (AMD EPYC, Intel Xeon).", "r²SCAN relaxation of the stack in our DFT code, 10 runs (364 atoms): 235 to 566 s each on 16 vCPUs (AMD EPYC, Intel Xeon)."]}